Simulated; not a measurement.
{"formula": "Pd5ZnIn4", "space_group": "P4/mmm", "property": "relaxed structure and formation energy", "method": {"name": "r²SCAN", "program": "dft", "known_error": "On alloys and other crystals with few anions or none in our tests, it missed measured formation enthalpies by 0.05 eV per atom and volumes by 1.5% on average. Its competing phases and elements may have used any of our builds. Put on one zero, their energies agreed within 0.13 meV per atom in nine of ten, but about one magnetic run in fifty ended in another state."}, "notes": ["A learned potential took the relaxation's first steps, and DFT finished it. No distortion of lower symmetry was looked for, except any that an order of spins or orbitals brings, so the crystal may be unstable against one.", "The hull is built from a list of measured and predicted phases of these elements, in the same method. Most of those were relaxed by a learned potential and then loosely by DFT, which in a few left the potential's cell as it was.", "In our tests the cohesive energies of 22 transition metals missed by 0.4 eV per atom on average, and a compound carries its elements' errors in proportion.", "The states at the Fermi level are averaged over about 0.1 eV.", "A label such as Pd1 counts that element's sites, in the structure's order.", "The formation energy is relative to fcc Pd (ferromagnetic in r²SCAN, unlike the real metal; the moments lower that metal by about 10 meV per Pd atom), hcp Zn and tetragonal In.", "Our list of phases has no other structure of this formula, so none was compared."], "values": {"formation_energy_eV_per_atom": -0.556, "energy_above_hull_meV_per_atom": 21, "cohesive_energy_eV_per_atom": 3.71, "band_gap_eV": 0.0, "states_at_fermi_level_per_eV_per_atom": 0.33, "unenhanced_sommerfeld_coefficient_mJ_per_K2_per_mol_of_atoms": 0.78, "density_g_per_cm3": 10.49, "volume_Å3_per_atom": 16.73, "magnetic_order": "none", "dimensions_of_bonding": 3, "is_polar": false, "nearest_neighbours_Å": {"Pd–Zn": 2.68, "Pd–In": 2.81}, "neighbours": {"Pd1": "8 In at 2.82 Å and 4 Pd at 3.20 Å", "Pd2": "8 In (4 at 2.82 and 4 at 2.83 Å) and 4 Pd at 3.20 Å", "Pd3": "4 Zn at 2.68 Å, 4 In at 2.81 Å and 5 Pd (1 at 2.88 and 4 at 3.20 Å)", "Zn": "8 Pd at 2.68 Å and 2 In at 3.10 Å", "In1": "8 Pd (4 at 2.82 and 4 at 2.83 Å) and 4 In at 3.20 Å", "In2": "8 Pd (4 at 2.81 and 4 at 2.82 Å), 1 Zn at 3.10 Å and 4 In at 3.20 Å"}, "shortest_distances_of_other_pairs_Å": {"Zn–Zn": 3.2}, "lowest_mixture_of_other_formulas": [{"formula": "Pd13In9", "space_group": "P-3m1", "share_of_atoms": 0.419, "formation_energy_eV_per_atom": -0.588, "structure_is_by_analogy": true}, {"formula": "Pd2In3", "space_group": "P-3m1", "share_of_atoms": 0.381, "formation_energy_eV_per_atom": -0.556, "structure_is_from": "the Materials Project"}, {"formula": "PdZn", "space_group": "P4/mmm", "share_of_atoms": 0.2, "formation_energy_eV_per_atom": -0.596, "structure_is_from": "the Materials Project"}], "energy_above_that_mixture_meV_per_atom": 21}, "structure": {"cell": {"a": 3.199, "c": 16.347}, "sites": [["Pd", "1a", 0, 0, 0], ["Pd", "2g", 0, 0, 0.2072], ["Pd", "2g", 0, 0, 0.4119], ["Zn", "1d", 0.5, 0.5, 0.5], ["In", "2h", 0.5, 0.5, 0.1035], ["In", "2h", 0.5, 0.5, 0.3103]], "relaxed_in": "r²SCAN", "before_relaxation": {"source": "a calculated one from the Alexandria database", "space_group": "P4/mmm", "cell": {"a": 3.272, "c": 16.117}, "sites": [["Pd", "1a", 0, 0, 0], ["Pd", "2g", 0, 0, 0.2075], ["Pd", "2g", 0, 0, 0.4106], ["Zn", "1d", 0.5, 0.5, 0.5], ["In", "2h", 0.5, 0.5, 0.1032], ["In", "2h", 0.5, 0.5, 0.3095]]}}, "notes_on_the_results": {"notes": ["The relaxed crystal is itself among the listed phases, one from Alexandria.", "No lower state came from starting with parallel spins."]}, "run_times": {"relaxation_and_ground_state": ["The learned potential PET-MAD, first guess at the structure, which DFT may not use (10 atoms): 12 s on 4 vCPUs (AMD EPYC).", "r²SCAN single point, 5 runs (10 atoms): from 12 s (50 k-points, spin-polarised) to 22 s (484 k-points) on 4 vCPUs (AMD EPYC), summing to 84 s.", "r²SCAN relaxation (10 atoms, 256 k-points, 5 steps): 8 s on 16 vCPUs (AMD EPYC).", "r²SCAN single point with band energies (10 atoms, 288 k-points, bands at 162 k-points): 18 s on 16 vCPUs (Intel Xeon).", "Together these used 13 vCPU-minutes."]}}